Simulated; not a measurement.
{"formula": "YZr3", "space_group": "P-6m2", "property": "electric field gradients and quadrupole couplings", "method": {"name": "r²SCAN", "program": "dft", "known_error": "In our tests on 74 crystals, none a known magnet or with a U, 83 quadrupole couplings lay typically 10% from the measured ones, but small ones can be far off, and in four salts with nearly degenerate d orbitals Fe's Mössbauer splittings were mostly 1.6 to 3 times too large."}, "notes": ["The gradients are for atoms at rest. Vzz is the tensor's principal value of largest size. A coupling is the size of eQVzz/h, for the isotope's tabulated quadrupole moment Q (Stone, IAEA, INDC(NDS)-0833, 2021). A site's number counts its element's sites in the structure's order.", "The gradients are those of the magnetic state, whose order, uneven filling of the orbitals or slight distortion can give a site a gradient or an asymmetry that the structure's symmetry forbids. Where it makes a site's atoms differ, the largest is given. An NQR line leaves out the hyperfine field of that order, which would split it."], "caution": "Some of these results are doubtful; see the notes after them.", "values": {"sites": {"Y": {"Vzz_1e21_V_per_m2": -3.93, "asymmetry": 0.04}, "Zr1": {"Vzz_1e21_V_per_m2": 6.99, "asymmetry": 0.0, "Vzz_axis": "along c", "isotope": "91Zr", "quadrupole_coupling_size_MHz": 29.7, "highest_NQR_line_MHz": 8.92}, "Zr2": {"Vzz_1e21_V_per_m2": 6.61, "asymmetry": 0.03, "Vzz_axis": "along c", "isotope": "91Zr", "quadrupole_coupling_size_MHz": 28.1, "highest_NQR_line_MHz": 8.44}}}, "structure": {"cell": {"a": 3.331, "c": 10.581}, "sites": [["Y", "1a", 0, 0, 0], ["Zr", "1b", 0, 0, 0.5], ["Zr", "2h", "1/3", "2/3", 0.2638]], "relaxed_in": "r²SCAN", "starting_structure": "a calculated one from the Alexandria database"}, "ground_state": {"method": "r²SCAN", "program": "dft", "energy_above_hull_meV_per_atom": 87, "magnetic_order": "antiferromagnetic", "kind_of_order_is_decided_in_this_method": false}, "notes_on_the_results": {"notes": ["At Y, a coarser mesh of k-points may change the gradient by up to a quarter, or by 0.04 × 10²¹ V/m² where it is small.", "The remaining notes are on the crystal's structure and ground state.", "Another structure of this formula, one from OQMD in space group Pmmn, lies 10 meV per atom below the crystal.", "The magnetic order is undecided, since the lowest states are too close to rank with confidence. Each spin is spread over several atoms or lies between them. The spin density's absolute value adds up to 0.36 μB per formula unit, and the moments within atomic spheres, without their signs, to 0.13. The state that counts as parallel spins has a net moment of 0.30 μB per formula unit, though part of that state's own spin density is opposed, so that its absolute value adds up to 0.39. DFT often gives a metal weak moments that the real one lacks, so this one's may not be real."]}, "run_times": {"this_property": ["r²SCAN single point with electric field gradients, 2 runs (8 atoms, spin-polarised): 7.8 min (896 k-points) and 13 min (1,980 k-points) on 4 vCPUs (Intel Xeon)."]}}